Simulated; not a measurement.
{"formula": "TlAlGeO4", "space_group": "P31c", "property": "Bader charges", "method": {"name": "r²SCAN, with Bader's analysis of the density", "program": "our DFT code", "known_error": "In our tests on over 100 crystals, our DFT code's and VASP's mean charges of an element differed by 0.01 e in the median, and by about 0.3 e at most, in perchlorates, where our DFT code's match a calculation with all the electrons."}, "notes": ["A Bader charge is not an oxidation state: in a salt it's usually smaller, and in an alloy it also counts how the atoms share the space.", "Our own script averages the atoms' charges, and gives any maximum of the density on a bond between two like atoms of a non-metal or metalloid to those atoms.", "The values leave out spin–orbit coupling.", "The remaining notes are on the crystal's structure and ground state.", "The gap in r²SCAN is typically 20 to 30% too narrow, by our tests.", "With spin–orbit coupling a gap in r²SCAN is usually too narrow, so it needn't be nearer the real one than the gap without."], "values": {"mean_charges_e": {"Tl": 0.8, "Al": 2.58, "Ge": 2.53, "O": -1.48}, "mean_basin_volumes_Å3": {"Tl": 29.3, "Al": 3.5, "Ge": 7.6, "O": 17.2}}, "structure": {"cell": {"a": 5.313, "c": 9.093}, "sites": [["Tl", "2a", 0, 0, 0], ["Al", "2b", "1/3", "2/3", 0.1847], ["Ge", "2b", "1/3", "2/3", 0.8021], ["O", "2b", "1/3", "2/3", 0.9933], ["O", "6c", 0.001, 0.3798, 0.7436]], "relaxed_in": "r²SCAN", "starting_structure": "a calculated one, made by putting other elements into a structure from the Materials Project or the Crystallography Open Database and relaxing it with the learned potential PET-OMat"}, "ground_state": {"method": "r²SCAN", "program": "our DFT code", "energy_above_hull_meV_per_atom": 5, "magnetic_order": "none"}, "run_times": {"this_property": ["Our DFT code, r²SCAN single point with Bader charges (14 atoms, 196 k-points): 38 s on 4 vCPUs (Intel Xeon)."]}}